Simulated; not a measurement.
{"what": "The least recoil energy that knocks O off a surface, as in sputtering and in the ion step of plasma atomic layer etching", "surface": "bare RuO₂(110)", "kick": "It's given to the O atom, along the outward normal.", "series": "Other records change the material, its ending, the modifier, its coverage, the kicked atoms or the angle.", "method": "Born–Oppenheimer molecular dynamics in plane-wave PAW DFT, with r²SCAN in VASP, a cutoff of 400 eV and no dipole correction. It has a shifted 2×2 mesh, Gaussian smearing of 0.2 eV, whose free energy it follows, and the PAW files O and Ru.", "search": "The kicked atoms are given one common velocity, and the rest start still, at 0 K. Velocity Verlet moves them on VASP's forces, with no thermostat and a time step that keeps each move under about 0.1 Å. As bonds stretch, the electrons are solved again from spin-polarised starts, and a lower state is taken. A trial near the threshold then goes back to about where that state became the lower. The energy that it still gains is added to the outward motion of the kicked atoms and their ligands. A trial ends once the leading atom has turned back, or has come clear, with whatever it carries, by 2.5 Å more than the covalent radii's sum and at least 4 Å, or by 0.8 Å less once it's over the whole slab and pulled by under 0.2 eV/Å. One that does neither in 1.6 ps or 700 steps, or that nears the slab's next image, counts as not leaving. One that is clear counts as leaving if it has energy to spare. That is its kinetic energy along the normal, less the binding that remains and the numerical drift of the total energy, of which a hot molecule, or one with atoms that weren't kicked, is charged only its rise's share. The binding comes from the slab and the fragment calculated apart, each neutral and as it stands. Kicks are tried until one that takes it off and one that doesn't lie within 6%. That assumes that a stronger kick never does less, which can fail where the atom runs into others or can take them with it. Where that seemed likely, a weaker kick was tried too.", "limits": "This is one site and one direction, and counts only the first flight. What leaves is taken to be neutral, and the electrons stay in their lowest state that was found. Their total spin is free to change, which a real flight may be too quick for, and would then cost more. There are no vibrations, which would spread the threshold, and no spin–orbit coupling, which would lower it for a heavy open-shell atom. It isn't the ion energy at which sputtering begins, since an ion passes on only part of its energy, and that has to be turned outwards.", "check_against_measurements": "Three thresholds in r²SCAN were checked against electron-beam damage. A threshold's largest part is the energy to free an atom, which was checked by 24 elements' cohesive energies, without zero-point or spin–orbit terms. In r²SCAN those are a mean of 0.36 eV (6%) off, and the differences between elements 0.51 eV (25%), of which 94% have the right sign. The three thresholds meet the marks that were set beforehand, and those differences miss theirs, of 20%. Neither check has a surface of this sort, so it's unchecked.", "slab": "Ru₃₆O₇₂, over 118 Å². The slab was cut from the bulk crystal, with 3 trilayers. The lowest is held at the bulk's places. This slab's lowest state is magnetic in r²SCAN+rVV10, and more weakly so in RPBE, which wasn't checked against a measurement. Its lattice is r²SCAN+rVV10's, from our DFT code. Its free atoms were relaxed in r²SCAN in VASP, to a largest force of 0.03 eV/Å.", "threshold_in_r²SCAN": {"eV": 5.86, "between_eV": [5.707, 6.021], "found": "as the middle of those two kicks, to within 2.7%", "the_O_leaves_just_above_it_as": "O", "ratio_to_the_frozen_removal_energy": 1.05}, "doubts": ["Some of these results are doubtful; see the notes after them."], "the_kicked_atoms": {"about": "In r²SCAN, before the kick. Bonds are judged by distance, up to 1.25 times the covalent radii's sum, but none is counted between a compound's cations, and only one for an H on a non-metal. Bader's charges scatter by about 0.1 e between like atoms.", "kicked_mass_Da": 16.0, "depth_of_the_O_under_the_highest_atom_Å": 0.0, "bonds_to_the_rest_Å": {"O–Ru": [1.92, 1.92]}, "Bader_charges_e": {"the_kicked_O": -0.76, "mean_of_the_atoms_that_hold_it": {"Ru": 1.81}}, "the_slab's_moment_μB": 10.36}, "frozen_removal_energy": {"about": "The energy to take the kicked atoms far away with every atom frozen, theirs and the slab's, as single points on the r²SCAN structure. The slab and the free atoms are each neutral, and each the lowest that a few starting spins led to. The other methods start from r²SCAN's electronic states, and only rVV10 has long-range dispersion. Nothing relaxes, so it's more than a desorption energy.", "eV": {"r²SCAN": 5.61, "r²SCAN+rVV10": 5.72, "PBEsol": 6.23, "RPBE": 5.15}, "the_methods": "agree that it costs energy", "spread_eV": 1.08, "spread_%_of_r²SCAN's": 19.2, "moments_in_r²SCAN_μB": {"free O": 2, "the slab that is left": 10.3}, "note": "The slab that is left has 5.3 μB in PBEsol and 6.8 μB in RPBE."}, "trials_in_r²SCAN": [{"kick_eV": 5.707, "outcome": "the O turned back", "after_fs": 163, "steps_calculated": 63, "highest_rise_Å": 2.55, "drift_of_the_total_energy_%_of_the_kick": -0.6}, {"kick_eV": 6.021, "outcome": "O leaves", "after_fs": 66, "steps_calculated": 43, "highest_rise_Å": 2.69, "kinetic_energy_along_the_normal_eV": 0.39, "spare_eV": 0.23, "drift_of_the_total_energy_%_of_the_kick": -0.9}, {"kick_eV": 8.148, "outcome": "O leaves", "after_fs": 37, "steps_calculated": 29, "highest_rise_Å": 2.58, "kinetic_energy_along_the_normal_eV": 2.48, "binding_that_remains_eV": 0.13, "spare_eV": 2.39, "drift_of_the_total_energy_%_of_the_kick": -0.5}], "the_slowest_flight_that_left": {"about": "In r²SCAN, after the kick of 6.021 eV. The rise, the kinetic energy and the pull are along the normal, for the centre of mass of the kicked atoms with any ligands that hung on them, less any that have broken away. Their moment is that within the PAW spheres, which hold only part of it.", "columns": ["fs", "rise_Å", "kinetic_energy_eV", "the_cell's_potential_energy_eV", "pull_back_eV_per_Å", "moment_μB"], "rows": [[6.6, 0.53, 4.51, 1.52, 4.35, 0.37], [14.87, 1.06, 2.53, 3.43, 3.02, 0.91], [26.24, 1.58, 1.21, 4.7, 1.93, 1.14], [39.36, 2.02, 0.71, 5.22, 0.86, 1.35], [60.36, 2.55, 0.43, 5.51, 0.25, 1.47]], "hardest_pull_eV_per_Å": 4.45, "at_a_rise_of_Å": 0.62, "as_O_comes_clear": {"angle_from_the_normal_deg": 0, "kinetic_energy_of_its_sideways_motion_eV": 0.0, "kinetic_energy_of_the_slab_eV": 0.1, "largest_move_of_an_atom_of_the_slab_Å": 0.12}}, "least_energy_of_a_particle_that_could_give_the_kick": {"about": "By the kinematics of one elastic head-on collision, from the r²SCAN threshold. They hold only for one direct hit from behind the atom, as by an electron that has crossed a thin foil, and aren't thresholds for a plasma's ions.", "an_ion_eV": {"He": 9.16, "Ne": 5.94, "Ar": 7.18, "Kr": 10.9, "Xe": 15.1}, "an_electron_keV": 41.1}, "tests_of_the_method": {"The frozen removal energy in r²SCAN on a Γ-centred 3×3 mesh": {"eV": 5.62, "difference_eV": 0.02, "difference_%": 0.3}}, "structure": {"about": "In Å, with atoms counted from 0.", "cell": [[11.253, 0.0, 0.0], [-4.165, 10.454, 0.0], [0.0, 0.0, 22.8]], "symbols": ["O", "O", "O", "O", "O", "O", "Ru", "Ru", "Ru", "Ru", "Ru", "Ru", "Ru", "Ru", "Ru", "Ru", "Ru", "Ru", "O", "O", "O", "O", "O", "O", "O", "O", "O", "O", "O", "O", "O", "O", "O", "O", "O", "O", "O", "O", "O", "O", "O", "O", "Ru", "Ru", "Ru", "Ru", "Ru", "Ru", "Ru", "Ru", "Ru", "Ru", "Ru", "Ru", "O", "O", "O", "O", "O", "O", "O", "O", "O", "O", "O", "O", "O", "O", "O", "O", "O", "O", "O", "O", "O", "O", "O", "O", "Ru", "Ru", "Ru", "Ru", "Ru", "Ru", "Ru", "Ru", "Ru", "Ru", "Ru", "Ru", "O", "O", "O", "O", "O", "O", "O", "O", "O", "O", "O", "O", "O", "O", "O", "O", "O", "O"], "positions": [[6.114, 3.484, 2.0], [8.683, 1.742, 2.0], [3.544, 5.227, 2.0], [0.0, 0.0, 2.0], [-1.594, 8.711, 2.0], [0.975, 6.969, 2.0], [4.341, 0.871, 3.229], [2.747, 9.582, 3.229], [1.772, 2.613, 3.229], [5.316, 7.84, 3.229], [7.886, 6.098, 3.229], [-0.797, 4.356, 3.229], [7.398, 2.613, 3.229], [9.968, 0.871, 3.229], [4.829, 4.356, 3.229], [-2.879, 9.582, 3.229], [-0.31, 7.84, 3.229], [2.26, 6.098, 3.229], [6.316, 1.017, 3.229], [4.721, 9.728, 3.229], [3.746, 2.759, 3.229], [7.29, 7.986, 3.229], [-1.392, 6.244, 3.229], [1.177, 4.501, 3.229], [8.481, 4.21, 3.229], [-0.202, 2.468, 3.229], [5.911, 5.952, 3.229], [2.367, 0.725, 3.229], [0.773, 9.436, 3.229], [3.342, 7.694, 3.229], [6.114, 3.484, 4.457], [8.683, 1.742, 4.457], [3.544, 5.227, 4.457], [0.0, 0.0, 4.457], [-1.594, 8.711, 4.457], [0.975, 6.969, 4.457], [7.887, 6.098, 5.114], [-0.798, 4.356, 5.114], [5.316, 7.84, 5.114], [1.772, 2.614, 5.114], [4.342, 0.871, 5.114], [2.746, 9.583, 5.114], [6.114, 3.484, 6.429], [8.683, 1.742, 6.43], [3.545, 5.227, 6.428], [0.0, 0.0, 6.427], [-1.595, 8.711, 6.43], [0.974, 6.969, 6.429], [-2.083, 5.226, 6.344], [0.486, 3.485, 6.344], [6.602, 6.969, 6.344], [3.058, 1.741, 6.344], [5.626, 0.0, 6.344], [4.031, 8.712, 6.344], [8.088, 3.629, 6.394], [-0.596, 1.888, 6.392], [5.519, 5.372, 6.393], [1.975, 0.145, 6.392], [0.379, 8.856, 6.394], [2.948, 7.114, 6.393], [-0.999, 6.824, 6.394], [1.57, 5.082, 6.393], [7.685, 8.566, 6.393], [4.14, 3.339, 6.393], [6.71, 1.597, 6.395], [5.114, 10.309, 6.393], [7.887, 6.098, 7.591], [-0.798, 4.356, 7.591], [5.317, 7.84, 7.59], [1.772, 2.613, 7.591], [4.343, 0.871, 7.591], [2.746, 9.583, 7.591], [-1.595, 8.712, 8.368], [0.976, 6.969, 8.368], [0.001, 0.0, 8.366], [3.545, 5.227, 8.367], [6.114, 3.486, 8.368], [8.685, 1.742, 8.368], [7.887, 6.099, 9.456], [-0.797, 4.356, 9.455], [5.317, 7.841, 9.455], [1.773, 2.614, 9.455], [4.343, 0.872, 9.455], [2.747, 9.583, 9.455], [-0.309, 7.841, 9.696], [2.26, 6.098, 9.695], [-2.88, 9.583, 9.694], [4.828, 4.357, 9.695], [7.399, 2.614, 9.696], [9.969, 0.871, 9.695], [-1.405, 6.224, 9.656], [1.165, 4.482, 9.654], [7.278, 7.968, 9.654], [3.733, 2.741, 9.654], [6.304, 0.998, 9.656], [4.709, 9.709, 9.654], [0.786, 9.457, 9.656], [3.356, 7.714, 9.656], [2.381, 0.746, 9.656], [5.925, 5.973, 9.656], [8.495, 4.23, 9.656], [-0.188, 2.487, 9.657], [-1.595, 8.713, 10.815], [0.976, 6.97, 10.816], [0.001, 0.001, 10.816], [3.545, 5.228, 10.816], [6.114, 3.486, 10.816], [8.685, 1.743, 10.816]], "held_atoms": [0, 1, 2, 3, 4, 5, 6, 7, 8, 9, 10, 11, 12, 13, 14, 15, 16, 17, 18, 19, 20, 21, 22, 23, 24, 25, 26, 27, 28, 29, 30, 31, 32, 33, 34, 35], "kicked_atoms": [102], "direction_of_the_kick": [0, 0, 1], "moves_of_over_0.2_Å_by_the_end_of_the_trial_at_6.021_eV": {"O 102": [0.0, 0.0, 2.69]}}, "notes_on_the_results": {"doubts": ["r²SCAN gives this metal's slab magnetic moments, which the real one probably lacks."]}, "run_times": ["r²SCAN relaxation in VASP (108 atoms): 5,035 s on 32 vCPUs (AMD EPYC).", "single point in VASP (r²SCAN), 6 runs (107 to 108 atoms): 858 to 2,517 s each on 32 vCPUs (AMD EPYC, Intel Xeon).", "single points of a free atom or molecule in VASP, in several spin states (r²SCAN) (1 atoms): 37 s on 16 vCPUs (AMD EPYC).", "a leg of a r²SCAN trajectory in VASP, 13 runs (108 atoms): 4,837 to 13,757 s each on 32 vCPUs (AMD EPYC, Intel Xeon).", "single points in VASP (r²SCAN, r²SCAN+rVV10, PBEsol, RPBE), 2 runs (107 to 108 atoms): 2,370 to 2,876 s each on 32 vCPUs (AMD EPYC).", "single points of a free atom or molecule in VASP, in several spin states (r²SCAN, r²SCAN+rVV10, PBEsol, RPBE) (1 atoms): 45 s on 16 vCPUs (AMD EPYC).", "r²SCAN single point in VASP, with Bader's charges by critic2 (108 atoms): 970 s on 32 vCPUs (AMD EPYC)."]}